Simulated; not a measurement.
{"formula": "Ga2CrS4", "space_group": "P-1", "property": "relaxed structure and formation energy", "method": {"name": "r²SCAN+rVV10", "program": "dft", "known_error": "On layered crystals in our tests, it missed measured formation enthalpies by 0.08 eV per atom and volumes by 1.9% on average. Its competing phases and elements may have used any of our builds. Put on one zero, their energies agreed within 0.13 meV per atom in nine of ten, but about one magnetic run in fifty ended in another state."}, "notes": ["The hull is built from a list of measured and predicted phases of these elements, in the same method. Most of those were relaxed by a learned potential and then loosely by DFT, which in a few left the potential's cell as it was.", "In our tests the cohesive energies of 22 transition metals missed by 0.4 eV per atom on average, and a compound carries its elements' errors in proportion.", "A label such as S1 counts that element's sites, in the structure's order.", "The crystal's structure is within 0.1 Å of space group C2/m.", "Its gap is called direct or indirect in the zone of the magnetic cell, which is twice as large as the crystal's primitive cell and folds its bands.", "r²SCAN+rVV10 can choose the wrong magnetic order, or give one to a crystal that really has none."], "caution": "Some of these results are doubtful; see the notes after them.", "structure": {"cell": {"a": 3.61, "b": 3.656, "c": 12.233, "alpha": 93.98, "beta": 90.06, "gamma": 119.01}, "sites": [["Ga", "2i", 0.3655, 0.73, 0.7122], ["Cr", "1a", 0, 0, 0], ["S", "2i", 0.3135, 0.6326, 0.3703], ["S", "2i", 0.3378, 0.6689, 0.8912]], "relaxed_in": "r²SCAN+rVV10", "before_relaxation": {"source": "a calculated one from the Materials Project", "space_group": "P-3m1", "cell": {"a": 3.7, "c": 12.089}, "sites": [["Ga", "2d", "1/3", "2/3", 0.2927], ["Cr", "1a", 0, 0, 0], ["S", "2d", "1/3", "2/3", 0.1037], ["S", "2d", "1/3", "2/3", 0.6247]]}}, "values": {"formation_energy_eV_per_atom": -0.836, "energy_above_hull_meV_per_atom": 62, "cohesive_energy_eV_per_atom": 4.0, "band_gap_eV": 0.15, "gap_is_direct": false, "least_direct_gap_eV": 0.26, "density_g_per_cm3": 3.77, "volume_Å3_per_atom": 20.11, "magnetic_order": "antiferromagnetic", "kind_of_order_is_decided_in_this_method": false, "net_moment_μB_per_formula_unit": 0.0, "dimensions_of_bonding": 2, "is_polar": false, "nearest_neighbours_Å": {"Ga–S": 2.21, "Cr–S": 2.43}, "neighbours": {"Ga": "4 S (1 at 2.21, 2 at 2.33 and 1 at 2.35 Å) [GaS₄ tetrahedron, angles 101 to 125°]", "Cr": "6 S (2 at 2.43, 2 at 2.44 and 2 at 2.61 Å) [CrS₆ octahedron, angles 84 to 96°]", "S1": "3 Ga (2 at 2.33 and 1 at 2.35 Å)", "S2": "1 Ga at 2.21 Å and 3 Cr (1 at 2.43, 1 at 2.44 and 1 at 2.61 Å)"}, "shortest_distances_of_other_pairs_Å": {"Ga–Ga": 3.61, "Cr–Cr": 3.61, "Ga–Cr": 3.99}, "lowest_mixture_of_other_formulas": [{"formula": "GaCrS3", "space_group": "Pnma", "share_of_atoms": 0.714, "formation_energy_eV_per_atom": -0.948, "structure_is_by_analogy": true}, {"formula": "GaS", "space_group": "P6_3/mmc", "share_of_atoms": 0.286, "formation_energy_eV_per_atom": -0.774, "structure_is_from": "the Materials Project"}], "energy_above_that_mixture_meV_per_atom": 62}, "measured": ["Measured on CrGa2S4 (spinel, Fd-3m): density 4.31 g/cm³ (X-ray density)."], "notes_on_the_results": {"notes": ["DFT reaches this structure both by itself and after a learned potential has taken the relaxation's first steps. No distortion of lower symmetry was looked for, except any that an order of spins or orbitals brings, so the crystal may be unstable against one.", "The crystal's relaxation began in space group P-3m1 with 7 atoms in the primitive cell, and didn't keep that symmetry.", "Through its 4 S, Ga shares corners with 6 Ga (Ga–S–Ga 101 to 104°) and 3 Cr. Through its 6 S, Cr shares edges with 6 Cr, and corners with 6 Ga.", "The strongest bonds, judged by their lengths, form layers, and the shortest contact between those is S–S at 3.79 Å.", "The formation energy is relative to α-Ga, antiferromagnetic bcc Cr and orthorhombic S₈.", "Learned potentials relaxed some other structures of this formula and put them higher, and DFT didn't calculate them, so one may still be lower.", "The magnetic order is undecided, since the states that were compared may fill their orbitals differently.", "The starting structure's symmetry leaves electrons in a partly filled degenerate level, so strains that split it were tried too, and led to this state.", "Calculated moments can open a gap as narrow as this crystal's in one that is really a metal, as r²SCAN's do in TaSe₂, though a real gap may also be wider."]}, "run_times": {"relaxation_and_ground_state": ["r²SCAN+rVV10 single point, 7 runs (7 atoms, spin-polarised): from 7 s (72 k-points) to 12 s (98 k-points) on 4 vCPUs, summing to 67 s.", "r²SCAN+rVV10 single point, 20 runs (spin-polarised, light settings): from 5 s (7 atoms, 576 k-points) to 40 s (28 atoms, 144 k-points) on 16 vCPUs (AMD EPYC), summing to 4.3 min.", "r²SCAN+rVV10 relaxation, 12 runs (spin-polarised): from 7 s (7 atoms, 300 k-points, 2 steps) to 59 s (28 atoms, 100 k-points, 9 steps) on 16 vCPUs (AMD EPYC), summing to 4.5 min.", "r²SCAN+rVV10 single point with band energies, 3 runs (14 atoms, 150 k-points, spin-polarised): from 15 s (bands at 22 k-points) to 39 s (bands at 257 k-points) on 16 vCPUs (AMD EPYC), summing to 69 s.", "Together these used 2.7 vCPU-hours."]}}